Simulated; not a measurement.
{"fragment": "W(N(CH3)2)", "formula": "WC2H6N", "face": "W(110)", "about": "Part of a network of reactions for the thermal atomic layer deposition of W on itself. The slab was cut from the crystal at rev-vdW-DF2's lattice (a = 3.172 Å), and is 6.7 Å thick, with its lowest 50% of atoms held. In rev-vdW-DF2's tests of this slab with Cl, CO and an adatom, a finer k-mesh than the energies' moved an energy of adsorption by up to 0.04 eV (2.1%), a wider cell (where the site was the same) by 0.010 eV (0.5%), and more held layers by 0.02 eV (0.8%), where the percentages are of those energies' mean size.", "method": "Plane-wave PAW DFT. rev-vdW-DF2 made the structures and vibrations, from starts that learned potentials proposed, and r²SCAN+rVV10, optB88-vdW and RPBE are single points on those structures. optB88-vdW is close kin to rev-vdW-DF2, so their agreement shows little, and RPBE has no dispersion, so it binds large fragments too weakly. A star marks what is adsorbed. Each fragment is alone in its cell on a clean face, where a film that grows is crowded and rough. Energies are electronic, with no zero-point energy unless they say so. The slab is W64, with its lowest 32 atoms held, in a cell of 1.14 nm² by 25 Å, with a dipole correction. Its k-mesh is 3×3 for structures and 3×3 for energies, which are extrapolated from a Gaussian smearing of 0.2 eV. Each energy had a search for lower electronic states. rev-vdW-DF2's also tested for a magnet, and the other methods have spin only where it found one. Free molecules and solids were relaxed in rev-vdW-DF2 too, in cells and meshes of their own, and each method has one cutoff for them and the slab. Atoms count as bonded within 1.22 times the sum of their covalent radii plus 0.1 Å, and hollows of different stacking aren't told apart. Wavenumbers are with the slab held still, so by the reduced mass the stretch of a bond to one of its atoms is too low, by up to about half where that atom is much the lighter.", "search": "The learned potential PET-MAD relaxed 112 starts, which were made by docking it at random sites. It then tried 64 changes to the lowest. Another learned potential relaxed 144 more starts. DFT relaxed 5 of the proposed structures.", "known_errors": ["Against 9 binding energies of H, O and small molecules on Ru, Rh and Ir, derived from measurements, the mean absolute error was 0.33 eV (29% of the mean size) in rev-vdW-DF2, 0.49 (43%) in r²SCAN+rVV10, 0.33 (29%) in optB88-vdW and 0.29 (25%) in RPBE. In rev-vdW-DF2, all of them were too strong. RPBE's error is mostly that of NH₃ and two alkanes, which it binds too weakly or not at all. In rev-vdW-DF2, 7 differences between them of over 0.2 eV (0.61 on average) were 25% off, and 100% had the right sign. So rev-vdW-DF2 missed our pass mark (0.2 eV and 25%, with differences under 50% off and 85% right in sign). Trends between faces are barely tested. No measured case had a halogen, a precursor or a large ligand, or was on Mo or a compound.", "In all 26 whole reactions that were checked against tabulated enthalpies (of metal halides, carbonyls and RuO₄), all four methods put the way from the gaseous precursor to the film too far uphill, by a mean 1.6 to 1.9 eV a molecule (47% to 57% of the mean size). Their spread doesn't show this error, and how it's shared among the steps is unknown.", "A random 75 early fragments were searched again, about three times as hard and from another seed. In rev-vdW-DF2 that found a state over 0.1 eV lower (3% of a mean formation energy) in 6 of them, by at most 0.8 eV. The larger ones among them had had about 50 to 65 starts on PET-MAD, where later ones have 112."], "first_starts_that_became_something_else_on_PET-MAD": {"W* + N(CH3)2*": 3}, "formation_energy_eV": {"reaction": "W(solid) + 2 CH4(g) + NH3(g) → W(N(CH3)2)* + 2.5 H2(g)", "rev-vdW-DF2": 1.9, "r²SCAN+rVV10": 2.11, "optB88-vdW": 1.78, "RPBE": 3.03, "range": "1.25 eV, 57% of their mean size (0.33 eV without RPBE)", "signs": "agree"}, "in_rev-vdW-DF2": {"bonded": "W to 4 W; N to 1 W", "bonds_to_the_slab_Å": {"W1–W(s)": [2.48, 2.48, 2.78, 2.97], "N6–W(s)": [2.22]}, "own_bonds_Å": {"W1–N6": 2.12, "C2–N6": 1.48, "N6–C7": 1.48}, "bader_charge_e": -0.31, "bader_charges_e": {"W1": 0.2, "C2": 0.29, "N6": -1.12, "C7": 0.29}, "work_function_eV": {"clean": 5.02, "with_it": 4.16}, "d_band_centre_of_the_bonded_atoms_when_clean_eV": 0.0, "largest_move_of_a_slab_atom_Å": 0.19, "wavenumbers_cm-1": "52 75 101 137 149 171 228 246 256 277 411 494 884 990 1050 1090 1100 1177 1366 1388 1403 1416 1423 1429 2866 2868 2922 2924 2988 2990", "poses_and_their_eV_above_it_on_the_structures_mesh": [["W to 4 W; N to 1 W", 0.0], ["W to 4 W", 0.0]], "structure_Å": "W1 0.00 0.00 1.91; C2 -1.38 2.44 3.14; H3 -2.24 3.13 3.09; H4 -1.17 2.22 4.21; H5 -0.50 2.94 2.71; N6 -1.68 1.19 2.41; C7 -2.75 0.48 3.14; H8 -2.94 -0.51 2.71; H9 -2.48 0.36 4.21; H10 -3.70 1.07 3.09; W(s) -1.79 1.26 0.19; W(s) -0.86 -1.36 0.03; W(s) 0.99 1.27 0.03; W(s) 1.90 -1.34 0.05"}, "run_times": ["a search for a fragment's poses with the learned potential PET-MAD (74 atoms): 270 s on 16 vCPUs (AMD EPYC).", "relaxations with a learned potential, and not DFT (74 atoms): 26 s on one shared H100.", "rev-vdW-DF2 relaxation of a slab, 6 runs (64 to 74 atoms): 78 to 1,394 s each on 16 vCPUs (AMD EPYC, Intel Xeon).", "rev-vdW-DF2 single point on a slab, with a search for lower electronic states, 4 runs (64 to 74 atoms): 122 to 1,185 s each on 16 vCPUs (AMD EPYC, Intel Xeon).", "r²SCAN+rVV10 single point on a slab, with a search for lower electronic states, 2 runs (64 to 74 atoms): 151 to 155 s each on 16 vCPUs (AMD EPYC).", "optB88-vdW single point on a slab, with a search for lower electronic states, 2 runs (64 to 74 atoms): 45 to 167 s each on 16 vCPUs (AMD EPYC, Intel Xeon).", "RPBE single point on a slab, with a search for lower electronic states, 2 runs (64 to 74 atoms): 29 to 98 s each on 16 vCPUs (AMD EPYC, Intel Xeon).", "rev-vdW-DF2 force constants of an adsorbate by finite differences in the DFT code, 2 runs (74 atoms): 874 to 1,685 s each on 16 vCPUs (AMD EPYC, Intel Xeon)."]}